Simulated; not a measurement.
{"formula": "Ca2TaIr3", "space_group": "P6_3/mmc", "property": "Mössbauer parameters", "of": {"nucleus": "193Ir"}, "method": {"name": "r²SCAN", "program": "dft", "known_error": "These runs use's own PAW data, which differ from the ground state's."}, "notes": ["Spin–orbit coupling is left out, which can move the gradients at and beside Ta and Ir. In our tests it moved some heavy elements' by next to nothing, and Bi's in Bi₂Se₃ by over half."], "structure": {"cell": {"a": 5.657, "c": 8.043}, "sites": [["Ca", "4f", "1/3", "2/3", 0.0695], ["Ta", "2a", 0, 0, 0], ["Ir", "6h", 0.8268, 0.6536, 0.25]], "relaxed_in": "r²SCAN", "starting_structure": "a guess, made by putting other elements into another crystal's structure, and relaxing or resizing it with learned potentials"}, "values": {"sites": {"Ir": {"isomer_shift_mm_per_s": 1.43, "quadrupole_splitting_mm_per_s": 5.61, "Vzz_1e21_V_per_m2": 36.0, "asymmetry": 0.25, "Vzz_axis": "along c"}}}, "ground_state": {"method": "r²SCAN", "program": "dft", "energy_above_hull_meV_per_atom": 0, "magnetic_order": "none"}, "notes_on_the_results": {"notes": ["The parameters are for atoms at rest. Velocities are for the γ ray of 73 keV. The splitting has the sign of eQVzz, for the ground level's tabulated quadrupole moment Q of +751 mb (Stone, IAEA, INDC(NDS)-0833, 2021).", "By Löwdin's projections in the DFT code, Ir's d orbitals hold 8.05 electrons, and dxy + dx²−y² − (dxz + dyz)/2 − dz² is −0.03, with z along the axis of Vzz. These counts move charge from anions to cations, so they compare only between sites with like neighbours, and to about 0.03 electron. A positive imbalance makes Vzz more positive, but uneven p orbitals, which aren't counted, often outweigh it.", "The isomer shift is against Ir metal, from the density at the nucleus by a straight line that is fitted to the measured shifts of 7 sites. So few sites make the known error itself unsure, and five of them are complex ions, which we calculated in salts of our own choice."]}, "run_times": {"this_property": ["r²SCAN single point with electric field gradients (12 atoms, 968 k-points): 81 s on 4 vCPUs (Intel Xeon).", "r²SCAN single point with electric field gradients on a coarser k-mesh as a check (12 atoms, 486 k-points): 52 s on 4 vCPUs (Intel Xeon).", "r²SCAN single point (12 atoms, 486 k-points): 31 s on 4 vCPUs (AMD EPYC).", "Together these used 11 vCPU-minutes."]}}